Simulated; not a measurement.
{"formula": "Sc3FeAl3Si2", "space_group": "P-62m", "property": "phonon-limited electrical resistivity", "method": {"name": "An attempt at harmonic phonons and their coupling to each spin's electrons by linear response in PBEsol, without spin–orbit coupling", "program": "dft", "known_error": "It leaves out magnons and disorder of the spins, and in our tests it gave 0.24 to 0.79 times the measured resistivities of seven magnets that are ordered at 300 K, and Fe's current a polarisation of 21%, against 77% measured in a film (arXiv:2412.20531)."}, "notes": ["It's in PBEsol since we don't run r²SCAN's linear response on magnets.", "The remaining notes are on the crystal's structure and ground state.", "r²SCAN can give a metal moments that are too large, or that the real one lacks, and can choose the wrong order."], "structure": {"cell": {"a": 6.581, "c": 3.992}, "sites": [["Sc", "3f", 0.4143, 0, 0], ["Fe", "1a", 0, 0, 0], ["Al", "3g", 0.7647, 0, 0.5], ["Si", "2d", "1/3", "2/3", 0.5]], "relaxed_in": "r²SCAN", "starting_structure": "a calculated one from the Open Quantum Materials Database"}, "values": {"resistivity_300K_microohm_cm": null}, "ground_state": {"method": "r²SCAN", "program": "dft", "energy_above_hull_meV_per_atom": 0, "magnetic_order": "antiferromagnetic"}, "notes_on_the_results": {"notes": ["No value is given. PBEsol loses its moments, so the response would be of another state than the ground state's. Either state may be the real one."]}, "run_times": {"this_property": ["PBEsol single point, 2 runs (18 atoms): 17 s (48 k-points, spin-polarised) and 24 s (448 k-points) on 4 vCPUs (Intel Xeon).", "PBEsol single point (18 atoms, 448 k-points, spin-polarised): 16 s on 16 vCPUs (Intel Xeon).", "PBEsol relaxation (18 atoms, 180 k-points, 5 steps): 8 s on 16 vCPUs (AMD EPYC).", "Together these used 9.1 vCPU-minutes."]}}